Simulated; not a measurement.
{"title": "Selective deposition: Ru(tmm)(CO)₃ [tricarbonyl(trimethylenemethane)ruthenium] on a layer of the inhibitor SiMe₃(NMe₂) [(dimethylamino)trimethylsilane] on amorphous MoO₃ with 4.1 OH per nm² (a model of molybdenum's native oxide)", "layer": {"each_molecule_binds_by": "SiMe₃(NMe₂) + H* → SiC₃H₉* + C₂H₇N", "molecules_in_the_full_cell": 4, "molecules_per_nm2": 2.7, "note": "The layer is taken as given here, whether or not it would form and last at a process's temperature."}, "notation": "A star marks what is bound to the surface, and an inhibitor's group is written as its formula in square brackets.", "series": [{"series": "Selective deposition: Ru(tmm)(CO)₃ [tricarbonyl(trimethylenemethane)ruthenium] on a layer of SiMe₃(NMe₂) [(dimethylamino)trimethylsilane] on each surface", "what_changes": "the surface"}, {"series": "Selective deposition: each precursor on a layer of SiMe₃(NMe₂) [(dimethylamino)trimethylsilane] on amorphous MoO₃ with 4.1 OH per nm² (a model of molybdenum's native oxide)", "what_changes": "the precursor"}, {"series": "Selective deposition: Ru(tmm)(CO)₃ [tricarbonyl(trimethylenemethane)ruthenium] on a layer of each inhibitor on amorphous MoO₃ with 4.1 OH per nm² (a model of molybdenum's native oxide)", "what_changes": "the inhibitor"}], "method": {"slab": "The slab is a free film of fixed area, which a learned potential quenched from the melt, gave three split water molecules on top, and annealed. r²SCAN+rVV10 then relaxed it, and found no lower form in three anneals of 2 ps from 600 K. Its lower part is held, and its back is bare. Learned potentials proposed the layer's packing. For this record DFT relaxed all but the 43 held atoms of the slab's 153 (Mo₂₄Si₄C₁₂H₃₈O₇₅), in a periodic cell of 13.00 by 13.00 Å at 120° (1.46 nm²) that is 32.5 Å high. Those atoms and that height are the full layer's.", "dft": "Plane-wave PAW DFT, with a cutoff of 540 eV (around which the plane waves fade out), the Γ point alone, Gaussian smearing of 0.01 eV and a dipole correction. Each gas is one molecule in a box, at the same cutoff. Structures were converged on r²SCAN+rVV10's own forces, to 0.05 eV/Å, or at worst 0.1, unless a doubt says otherwise, by our optimiser, in which a learned potential only chooses the next point. Each energy is then a single point with a search for lower electronic states, magnetic ones included. The values in HSE06-D3(BJ), optB88-vdW and rev-vdW-DF2 are such single points on r²SCAN+rVV10's structures, and not those methods' own minima or saddles.", "search": "The structures were proposed by the potential PET-MAD (PET-MAD-S 1.6, learned from r²SCAN without spin), with D3(BJ) added. For binding, the whole precursor was dropped on the layer from up to 32 starts, and the lowest were briefly annealed with the layer. A reaction's own start counts as bound too, unless the potential's way in to it has a hump that would hinder it. A lower start behind such a hump is noted, or listed as a reaction if it binds by over 1.8 eV. Each search's energies count from the lowest, in DFT, of a few forms of the layer alone, among them any lower one that it had itself made. These reactions were searched, unless a note says otherwise: the sort that is fastest on the clean face and up to two others, at the roomiest places that the layer leaves, and the likeliest of a few sorts of attack on the inhibitor. For each, the precursor was lowered into the layer from up to 32 starts, held with its bonds half made, and annealed. The lowest structures were climbed to saddles, or scanned along those bonds. Where the top was low, the precursor was also drawn back out by stages, to look for a higher point on its way in. DFT then converged the best path's top and its products, but didn't follow the path between them. A saddle has a negative curvature in DFT along the reacting bonds, and may have soft unstable motions besides. Where none was reached, the top is a structure that springs held, without the springs' energy, which can lie above or below the true saddle. Where the way in has a top too, the values are for the one whose free energy at 500 K is estimated to be higher, and each rate takes whichever is higher by its own method and temperature. A second learned potential also annealed some of the best structures, and its structure is used where DFT found that clearly lower. A lower pose or path, or another reaction altogether, may exist.", "states": "All of these are r²SCAN+rVV10's, unless a key names another method. An atom's number is its place in the cell, and a bonded neighbour is any atom within about 1.3 times the sum of the covalent radii, which at a saddle can be a mere contact. Energies count from the surface before the step, with any arriving gas far away. A slab's gap and edges are those of the whole thin slab at its k-points, surface states and underside included, so they aren't the material's own. The dipole is the whole cell's, and is positive where its positive end is on top. The room above a site is the mean distance to the inhibitors' nearest heavy atom from points 1.5, 3 and 4.5 Å above it, each counted up to 6 Å. Positions are those of the precursor and the atoms that hold it, with the vacuum along +z.", "rates": "Rates are by transition-state theory, from each named method's energies on r²SCAN+rVV10's structures, with a value for each temperature. The spread is the range of the methods' logarithms. rev-vdW-DF2 and optB88-vdW are close kin, so their agreement shows little. Gases are ideal, with their translation, rigid rotation, symmetry number and spin. Estimated vibrations come from a rule of ours, which turns a gas's rigid motions into soft vibrations and is fitted to calculated ones, so their prefactors are only typical ones. On 919 calculated states, most of them outside that fit, it misses the free energy's thermal part by 12% on average (about 13-fold in a rate at 280 °C), and by far more with bulky ligands, so it's shifted to match a like calculated state where there is one. For a bulky precursor that is bonded or reacting on an insulator's layer, that shift instead comes from fits of ours to how tightly its structure is held, made on about 4,000 calculated states. With each face left out in turn, they miss those states' thermal part by 5% on average (about threefold in a rate at 250 °C). They're less sure in the most crowded states, and at a top that is no saddle. Every site is taken to cover 0.2 nm², to match the calculated one, to ignore its neighbours and to trap each molecule that strikes it while it's empty. Desorption follows from that by detailed balance. “At once” marks a constant over kT/h, about 10¹³ s⁻¹, where this theory fails and no spread is given. A reaction's rate is how fast an unreacted site is converted for good, if that were its only reaction. A product can fall back until its by-product leaves, or until a further step uses it up, which is assumed to take a second. Only the time that a site spends unreacted is counted, so a rate can exceed that step's. The rate includes the wait for a molecule, so it can't exceed the collisions, and methods that all reach that limit may still differ on the barrier. Tunnelling, other conformers and a weakly bound molecule's free gliding are left out, so the spread isn't the whole error. These are single steps on an ideal face, and not rates of growth."}, "known_errors": ["This method's transition states missed our check against measurements: r²SCAN+rVV10 put 18 of 19, mostly of small molecules on silicon and metals, lower against the gas than experiments do, and was off by 0.38 eV on average (76% of their mean size, or 3.7 decades in a rate at 250 °C), and rev-vdW-DF2 by 0.30 eV (59%). A second check judged r²SCAN+rVV10's mean errors by pass marks that we fixed beforehand. Its measurements are mostly of small molecules, and its desorptions mostly of weakly bound ones, near 200 K. The 55 free-energy barriers to desorption from metals were 22% off, mostly too high, which passes, but is no better than guessing one value for all (rev-vdW-DF2 was 30% off, mostly too low, and misses). Without Au and Ag r²SCAN+rVV10's error is 32%, which would miss. The 31 on bare oxides and graphite were 18% off, which passes (rev-vdW-DF2 was 29% off, and misses). The 20 prefactors of desorption were 1.5 decades off, mostly too high, which only just passes, but is no better than guessing one value for all. The 16 free-energy barriers to a first reaction on metals were 26% off, mostly too low, which misses (rev-vdW-DF2 was 26% off, mostly too low, and misses). The 14 free-energy barriers to a layer's decomposition on metals were 51% off, mostly too high, which misses, and is no better than guessing one value for all (rev-vdW-DF2 was 50% off, and misses). The worst was four times too high, in a perfect layer that left its fragments no free site, and 3 more layers gave no value. The 10 chances that a precursor reacts at a collision were 4.2 decades off, too high in 8, which misses, and is no better than guessing one value for all (rev-vdW-DF2 was 4.0 decades off, too high in 8, and misses). About half of those references are our estimates from the dose that saturates a face, whereas the calculation is for its best site. The 12 chances that H₂ or CH₄ reacts at a collision with a metal were 1.6 decades off, too high in 12, which passes (rev-vdW-DF2 was 1.0 decades off, too high in 10, and passes). The 43 full layers' densities were 27% off, which misses. On metals the outcome was right for 42 of 43 molecules that react on heating, and 18 of 27 that leave whole, which misses. Another 5 of its slowest cases hadn't ended. No rate was checked for a precursor of Mo, Ru or Hf, on a native oxide, or for any precursor on a layer.", "The layer is one packing in a small periodic cell, on an ideal slab, and a missing molecule repeats in every cell. A real layer has a range of gaps, and boundaries and dirt, and can spread aside to make room. A co-reactant can also change it, as by hydrolysing a silane's remaining ligands. So these numbers don't say whether a real film grows. No barrier in a layer has been checked against a measurement.", "Forty cases on layers were searched again, from another seed and with twice the effort. In r²SCAN+rVV10, 76 bound states moved by 0.06 eV on average (5% of the binding), and three were lower by 0.2 to 0.9 eV. 126 reactions' tops moved by 0.15 eV (13% of their mean distance from the gas's level): 12 were lower by 0.2 to 1.3 eV, and 14 higher by 0.2 to 1.0. So the fastest rate at 250 °C moved over a hundredfold on 17 of 75 faces. Both searches share their potentials and their rules for sites, and can miss the same path.", "Outside the rates, energies are electronic ones, extrapolated to no smearing, with no zero-point, thermal or entropy terms and no spin–orbit coupling. They hold for this slab and coverage, and the slab's size wasn't varied for this case.", "These are calculated steps on ideal slabs, and no forecast of whether or where a film grows, even where the methods agree. A rule that we built on such steps called 22 of 50 published cases of selective deposition rightly (44%), where always saying “no selectivity” gets 25."], "doubts": ["This is one patch of 1.5 nm² of one glass, whose sites differ from each other and from other patches'. It has a hollow about 5 Å deep. All of its Mo is Mo(VI), where a real native oxide has lower oxides and the metal beneath it, which can take or give electrons."], "on_the_full_layer": {"doubts": ["Some of these results are doubtful; see the notes after them."], "the_layer_alone": {"room_above_the_roomiest_site_Å": 3.5, "gap_eV": {"r²SCAN+rVV10": 2.3, "HSE06-D3(BJ)": 3.18}, "band_edges_from_the_vacuum_eV": {"r²SCAN+rVV10": {"highest_filled": -6.7, "lowest_empty": -4.41}, "HSE06-D3(BJ)": {"highest_filled": -7.37, "lowest_empty": -4.19}}, "dipole_e_Å": 1.48}, "binding": {"value": {"quantity": "adsorption energy of the whole precursor, which is negative where it binds", "eV": {"r²SCAN+rVV10": -0.51, "HSE06-D3(BJ)": -0.52, "optB88-vdW": -0.69, "rev-vdW-DF2": -0.42}, "agreement": "The slab's 4 methods with dispersion agree on the sign, and span 0.27 eV, or 53% of r²SCAN+rVV10's value."}, "held_by": "no bond or hydrogen bond, going by distances", "shortest_distances_Å": {"its H to an inhibitor's H": 2.25}, "height_of_its_Ru_above_the_undisturbed_layer's_highest_heavy_atom_Å": 1.9, "bader_charge_of_the_bound_molecule_e": 0.0, "notes": ["HSE06-D3(BJ)'s values are less sure, since the program warned of the bound precursor and the layer alone (dispersion reference change)."]}, "reactions": [{"sort": "addition of the face's O–H to its tmm ligand and its Ru", "equation": "O–H* + Ru(tmm)(CO)₃ → O–Ru(CO)₃(tmm·H)*"}, {"sort": "loss of its CO to the gas", "equation": "Ru(tmm)(CO)₃ → Ru(tmm)(CO)₂* + CO", "outcome": "DFT converged a saddle, which in the learned potential leads from the whole precursor to the products. On the way in between the inhibitors, the potential found no hump that lay above both its own top of the reaction and a level 1.1 eV under the gas.", "values": [{"quantity": "energy of the saddle, from the layer and the gas apart", "eV": {"r²SCAN+rVV10": 1.53, "HSE06-D3(BJ)": 1.5, "optB88-vdW": 1.28, "rev-vdW-DF2": 1.65}, "agreement": "The slab's 4 methods with dispersion agree on the sign, and span 0.37 eV, or 24% of r²SCAN+rVV10's value."}, {"quantity": "barrier, from the bound precursor to the saddle", "eV": {"r²SCAN+rVV10": 2.04, "HSE06-D3(BJ)": 2.02, "optB88-vdW": 1.97, "rev-vdW-DF2": 2.07}, "agreement": "The slab's 4 methods with dispersion span 0.10 eV, or 5% of r²SCAN+rVV10's value."}, {"quantity": "that top less the same reaction's on the clean face, each from its own reactants apart, in its own cell and at its own best site, which needn't be the same one", "eV": {"r²SCAN+rVV10": 0.74, "HSE06-D3(BJ)": 0.47, "optB88-vdW": 0.8, "rev-vdW-DF2": 0.79}, "agreement": "The slab's 4 methods with dispersion agree on the sign, and span 0.33 eV, or 45% of r²SCAN+rVV10's value."}, {"quantity": "reaction energy with all the products on the surface, from the layer and the gas apart", "eV": {"r²SCAN+rVV10": 1.29, "HSE06-D3(BJ)": 1.26, "optB88-vdW": 1.02, "rev-vdW-DF2": 1.39}, "agreement": "The slab's 4 methods with dispersion agree on the sign, and span 0.37 eV, or 29% of r²SCAN+rVV10's value."}, {"quantity": "reaction energy with its last product in the gas, from the layer and the gas apart", "eV": {"r²SCAN+rVV10": 1.47, "HSE06-D3(BJ)": 1.47, "optB88-vdW": 1.29, "rev-vdW-DF2": 1.56}, "agreement": "The slab's 4 methods with dispersion agree on the sign, and span 0.27 eV, or 18% of r²SCAN+rVV10's value."}], "notes": ["HSE06-D3(BJ)'s values are less sure, since the program warned of the reaction's top, the products on the surface, the surface without what leaves and the layer alone (dispersion reference change)."], "states": [{"state": "the reaction's top", "energy_eV": 1.53, "lengths_Å": {"Ru154–O3": 2.82, "Ru154–C167": 2.99}, "height_of_its_Ru_above_the_undisturbed_layer's_highest_heavy_atom_Å": 1.2, "bonded_neighbours_Å": {"O3": "Mo13 1.71", "Ru154": "C165 1.88, C169 1.88, C156 2.07, C157 2.13, C158 2.26, C155 2.29", "C167": "O168 1.13"}, "bader_charges_e": {"O3": -0.88, "Ru154": 0.87, "C167": 1.17}, "gap_eV": {"r²SCAN+rVV10": 1.25, "HSE06-D3(BJ)": 1.94}, "dipole_e_Å": 1.35}, {"state": "the products on the surface", "energy_eV": 1.29, "lengths_Å": {"Ru154–O3": 2.26, "Ru154–C167": 4.89}, "height_of_its_Ru_above_the_undisturbed_layer's_highest_heavy_atom_Å": 0.9, "bonded_neighbours_Å": {"O3": "Mo13 1.74, Ru154 2.26", "Ru154": "C165 1.87, C169 1.89, C156 2.06, C157 2.15, C155 2.25, C158 2.26, O3 2.26", "C167": "O168 1.13"}, "bader_charges_e": {"O3": -0.93, "Ru154": 0.93, "C167": 1.21}, "gap_eV": {"r²SCAN+rVV10": 0.96, "HSE06-D3(BJ)": 1.65}, "dipole_e_Å": 1.19}, {"state": "the surface without what leaves", "energy_eV": 1.47, "lengths_Å": {"Ru154–O3": 2.26}, "height_of_its_Ru_above_the_undisturbed_layer's_highest_heavy_atom_Å": 0.9, "bonded_neighbours_Å": {"O3": "Mo13 1.74, Ru154 2.26", "Ru154": "C165 1.87, C169 1.89, C156 2.06, C157 2.15, C155 2.25, C158 2.27, O3 2.26"}, "bader_charges_e": {"O3": -0.93, "Ru154": 0.93}, "gap_eV": {"r²SCAN+rVV10": 0.96, "HSE06-D3(BJ)": 1.64}, "dipole_e_Å": 1.18}]}], "not_searched": ["No attack on the inhibitor was searched, since none of the usual sorts suits it and this precursor.", "The clean face's reaction Ru(tmm)(CO)₃ → C₇H₅O₃Ru* + H*, by C–H scission wasn't searched here."], "rates": {"celsius": [150, 250, 350], "gas_pressure_Pa": 10, "log10_collisions_with_a_site_per_second": [4.2, 4.2, 4.1], "the_whole_molecule": {"vibrations": "estimated", "entropy_of_adsorption_J_per_mol_K_at_250_C_and_1_bar": -184, "desorption": {"log10_rate_constant_per_second": {"r²SCAN+rVV10": [12.8, "at once", "at once"], "rev-vdW-DF2": ["at once", "at once", "at once"], "optB88-vdW": [10.7, 12.0, 12.9], "HSE06-D3(BJ)": [12.7, "at once", "at once"]}}, "log10_share_of_sites_taken_if_it_did_not_react": {"r²SCAN+rVV10": [-8.6, -9.6, -10.2], "rev-vdW-DF2": [-9.6, -10.4, -10.9], "optB88-vdW": [-6.5, -7.9, -8.8], "HSE06-D3(BJ)": [-8.5, -9.5, -10.1], "spread": [3.1, 2.5, 2.1]}}, "reactions": [{"equation": "O–H* + Ru(tmm)(CO)₃ → O–Ru(CO)₃(tmm·H)*"}, {"equation": "Ru(tmm)(CO)₃ → Ru(tmm)(CO)₂* + CO", "vibrations": "estimated", "over_its_transition_state_from_the_bound_molecule": {"log10_prefactor_per_second_at_250_C": 13.1, "arrhenius_activation_energy_eV_at_250_C": {"r²SCAN+rVV10": 2.01, "rev-vdW-DF2": 2.04, "optB88-vdW": 1.94, "HSE06-D3(BJ)": 2.0}, "log10_rate_constant_per_second": {"r²SCAN+rVV10": [-10.9, -6.3, -3.2], "rev-vdW-DF2": [-11.3, -6.6, -3.5], "optB88-vdW": [-10.1, -5.6, -2.6], "HSE06-D3(BJ)": [-10.7, -6.2, -3.1], "spread": [1.2, 1.0, 0.9]}}, "log10_reverse_rate_constant_per_second": {"r²SCAN+rVV10": [9.8, 10.3, 10.7], "rev-vdW-DF2": [9.5, 10.1, 10.5], "optB88-vdW": [9.6, 10.1, 10.5], "HSE06-D3(BJ)": [9.7, 10.3, 10.6], "spread": [0.3, 0.2, 0.2]}, "desorption_of_its_by_product": {"log10_rate_constant_per_second": {"r²SCAN+rVV10": ["at once", "at once", "at once"], "rev-vdW-DF2": ["at once", "at once", "at once"], "optB88-vdW": [12.9, "at once", "at once"], "HSE06-D3(BJ)": ["at once", "at once", "at once"]}}, "log10_chance_that_a_colliding_molecule_reacts_before_it_leaves": {"r²SCAN+rVV10": [-23.7, -20.1, -17.5], "rev-vdW-DF2": [-25.1, -21.2, -18.5], "optB88-vdW": [-20.8, -17.7, -15.5], "HSE06-D3(BJ)": [-23.4, -19.8, -17.3], "spread": [4.3, 3.5, 3.0]}, "log10_rate_per_site_per_second_if_it_were_the_only_reaction": {"r²SCAN+rVV10": [-19.5, -15.9, -13.4], "rev-vdW-DF2": [-20.9, -17.0, -14.4], "optB88-vdW": [-16.5, -13.5, -11.4], "HSE06-D3(BJ)": [-19.2, -15.6, -13.2], "spread": [4.4, 3.5, 3.0]}}]}, "notes_on_the_results": {"doubts": ["D3's coefficients for Mo switch near these structures, by a step of about 0.17 eV for each such atom, so HSE06-D3(BJ)'s values are less sure."]}}, "on_the_layer_with_one_molecule_missing": {"doubts": ["Some of these results are doubtful; see the notes after them."], "the_layer_alone": {"room_above_the_roomiest_site_Å": 3.6, "gap_eV": {"r²SCAN+rVV10": 2.31, "HSE06-D3(BJ)": 3.18}, "band_edges_from_the_vacuum_eV": {"r²SCAN+rVV10": {"highest_filled": -7.13, "lowest_empty": -4.82}, "HSE06-D3(BJ)": {"highest_filled": -7.79, "lowest_empty": -4.61}}, "dipole_e_Å": 1.19}, "binding": {"doubts": ["Some of these results are doubtful; see the notes after them."], "value": {"quantity": "adsorption energy of the whole precursor, which is negative where it binds", "eV": {"r²SCAN+rVV10": -0.9, "HSE06-D3(BJ)": -0.79, "optB88-vdW": -1.13, "rev-vdW-DF2": -0.75}, "agreement": "The slab's 4 methods with dispersion agree on the sign, and span 0.38 eV, or 42% of r²SCAN+rVV10's value."}, "held_by": "no bond or hydrogen bond, going by distances", "shortest_distances_Å": {"its O to the face's Mo": 3.18}, "height_of_its_Ru_above_the_undisturbed_layer's_highest_heavy_atom_Å": -1.4, "bader_charge_of_the_bound_molecule_e": 0.01, "notes": ["HSE06-D3(BJ)'s values are less sure, since the program warned of the bound precursor and the layer alone (dispersion reference change)."], "notes_on_the_results": {"doubts": ["The relaxation of the bound precursor stopped short, with a largest force of 0.21 eV/Å, so its energy is too high."]}}, "reactions": [{"sort": "addition of the face's O–H to its tmm ligand and its Ru", "equation": "O–H* + Ru(tmm)(CO)₃ → O–Ru(CO)₃(tmm·H)*"}, {"sort": "loss of its CO to the gas", "equation": "Ru(tmm)(CO)₃ → Ru(tmm)(CO)₂* + CO"}], "not_searched": ["No attack on the inhibitor was searched, since none of the usual sorts suits it and this precursor.", "The clean face's reaction Ru(tmm)(CO)₃ → C₇H₅O₃Ru* + H*, by C–H scission wasn't searched here."], "rates": {"celsius": [150, 250, 350], "gas_pressure_Pa": 10, "log10_collisions_with_a_site_per_second": [4.2, 4.2, 4.1], "the_whole_molecule": {"vibrations": "estimated", "entropy_of_adsorption_J_per_mol_K_at_250_C_and_1_bar": -184, "desorption": {"log10_prefactor_per_second_at_250_C": 17.6, "arrhenius_activation_energy_eV_at_250_C": {"r²SCAN+rVV10": 0.79, "rev-vdW-DF2": 0.64, "optB88-vdW": 1.02, "HSE06-D3(BJ)": 0.67}, "log10_rate_constant_per_second": {"r²SCAN+rVV10": [8.2, 10.0, 11.2], "rev-vdW-DF2": [10.0, 11.4, 12.4], "optB88-vdW": [5.4, 7.7, 9.3], "HSE06-D3(BJ)": [9.5, 11.1, 12.1], "spread": [4.6, 3.7, 3.1]}}, "log10_share_of_sites_taken_if_it_did_not_react": {"r²SCAN+rVV10": [-4.0, -5.8, -7.1], "rev-vdW-DF2": [-5.7, -7.3, -8.3], "optB88-vdW": [-1.2, -3.5, -5.1], "HSE06-D3(BJ)": [-5.3, -6.9, -7.9], "spread": [4.5, 3.8, 3.2]}}, "reactions": [{"equation": "O–H* + Ru(tmm)(CO)₃ → O–Ru(CO)₃(tmm·H)*"}, {"equation": "Ru(tmm)(CO)₃ → Ru(tmm)(CO)₂* + CO"}]}, "notes_on_the_results": {"doubts": ["D3's coefficients for Mo switch near these structures, by a step of about 0.18 eV for each such atom, so HSE06-D3(BJ)'s values are less sure."]}}, "run_times": ["annealing of the layer with the learned potential PET-MAD and D3(BJ), 2 runs (141 to 153 atoms): 418 to 856 s each on 16 vCPUs (AMD EPYC).", "search for the precursor's poses on the layer with the learned potential PET-MAD and D3(BJ), 2 runs (158 to 170 atoms): 930 to 1,195 s each on 16 vCPUs (AMD EPYC).", "search for the precursor's reaction in the layer with the learned potential PET-MAD and D3(BJ), 4 runs (158 to 170 atoms): 2,432 to 5,291 s each on 16 vCPUs (AMD EPYC, Intel Xeon).", "r²SCAN+rVV10 relaxation of a molecule in the DFT code, with the learned potential PET-MAD choosing the steps, 2 runs (2 to 17 atoms): 14 to 42 s each on 8 vCPUs (AMD EPYC).", "r²SCAN+rVV10 single point of a molecule in the DFT code, with a search for lower electronic states, 2 runs (2 to 17 atoms): 18 to 45 s each on 8 vCPUs (AMD EPYC).", "r²SCAN+rVV10 relaxation, with the learned potential PET-MAD choosing the steps, 21 runs (141 to 170 atoms): 25 to 1,142 s each on 16 vCPUs (AMD EPYC, Intel Xeon).", "anneals by molecular dynamics, and relaxations with a learned potential, and not DFT, 8 runs (158 to 170 atoms): 128 to 209 s each on one shared H100.", "r²SCAN+rVV10 single point, with a search for lower electronic states, 14 runs (141 to 170 atoms): 166 to 1,260 s each on 16 vCPUs (AMD EPYC, Intel Xeon).", "r²SCAN+rVV10 search for a saddle in the DFT code, with the learned potential PET-MAD choosing the steps, 4 runs (158 to 170 atoms): 427 to 1,563 s each on 16 vCPUs (Intel Xeon).", "rev-vdW-DF2 single point, with a search for lower electronic states, 2 runs (141 to 153 atoms): 90 to 113 s each on 16 vCPUs (AMD EPYC, Intel Xeon).", "optB88-vdW single point, with a search for lower electronic states, 2 runs (141 to 153 atoms): 113 to 185 s each on 16 vCPUs (AMD EPYC, Intel Xeon).", "HSE06-D3(BJ) single point, with a search for lower electronic states (153 atoms): 2,077 s on 16 vCPUs (Intel Xeon).", "rev-vdW-DF2 single point of a molecule in the DFT code, with a search for lower electronic states, 2 runs (2 to 17 atoms): 12 to 36 s each on 8 vCPUs (AMD EPYC).", "optB88-vdW single point of a molecule in the DFT code, with a search for lower electronic states, 2 runs (2 to 17 atoms): 10 to 38 s each on 8 vCPUs (AMD EPYC).", "HSE06-D3(BJ) single point of a molecule in the DFT code, with a search for lower electronic states (17 atoms): 16 s on one H200.", "HSE06-D3(BJ) single point of a molecule in the DFT code, with a search for lower electronic states (2 atoms): 11 s on 8 vCPUs (AMD EPYC).", "rev-vdW-DF2 single points on 6 structures in the DFT code, with a search for lower electronic states, 2 runs (158 to 170 atoms): 427 to 1,461 s each on 16 vCPUs (AMD EPYC, Intel Xeon).", "optB88-vdW single points on 6 structures in the DFT code, with a search for lower electronic states, 2 runs (158 to 170 atoms): 389 to 878 s each on 16 vCPUs (AMD EPYC, Intel Xeon).", "HSE06-D3(BJ) single points on 6 structures in the DFT code, with a search for lower electronic states, 2 runs (158 to 170 atoms): 3,213 to 6,516 s each on 16 vCPUs (AMD EPYC, Intel Xeon).", "r²SCAN+rVV10 held relaxation, with the learned potential PET-MAD choosing the steps, 2 runs (158 atoms): 413 to 686 s each on 16 vCPUs (AMD EPYC, Intel Xeon).", "HSE06-D3(BJ) single point, with a search for lower electronic states (141 atoms): 22 s on one H100."]}